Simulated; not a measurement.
{"material": "amorphous SiO₂/largely crystalline HfO₂ with an oxide layer of 75% Ca and 25% Na", "family": "dipole layers between amorphous silica and largely crystalline hafnia", "design": {"dopant": "Ca", "codopant": "Na", "share": 25}, "added_cations_1e14_per_cm2": {"Ca": 5.44, "Na": 1.81}, "method": "Learned potentials made this structure. NEP89 quenched the two films, and PET-MAD relaxed them, and then, with every mass set to 25 u, melted the middle of the stack at 5000 K, held it at 3200 K for 4.5 ps, cooled it to 1400 K in 9 ps and then to 100 K, and relaxed it. r²SCAN at 500 eV (PAW, Γ point, dipole correction) then relaxed it for up to 12 steps, towards 0.12 eV/Å. Atoms tagged 0 stayed where the potentials put them, and those tagged 2 moved as one body. The undoped stacks' and crystalline oxides' values were calculated beforehand in the DFT code, with the same PAW files. A threshold shift is the vacuum step of a blank, which is the same stack with a layer of HfO₂, less this stack's.", "check_against_measurements": "This method missed its check: for six elements, differences between mean shifts were 0.32 V off, where 0.25 was allowed and predicting no change gives 0.44. That supports a large change's direction, and not its size. The other quantities are unchecked. No measured shift was compared for Ca. No measured shift was compared for Na.", "limits": "There is no silicon channel, gate metal or fixed charge, and the layer was put at the interface by hand. The potentials have no explicit long-range electrostatics. PET-MAD's energies favour large dipoles more than r²SCAN's do, so it probably exaggerates differences between layers. The slab's free faces can set its gap. The melt's height is fixed by an assumed volume for each oxide, which the added thickness mostly repeats.", "note": "This is one small glass. Its step scatters from glass to glass by 0.6 to 1.2 V, depending on the layer, so only the mean of many is a prediction. A state's shares are as the DFT code divides it among the atoms, and another division would give other shares.", "zero_of_the_shifts": "The blank only adds HfO₂ to HfO₂, which should shift nothing, yet its vacuum step lies 0.26 ± 0.05 V from that of the stack with no layer, for an unknown cause. So the zero of these shifts is unsure by about that much, and those from the blank were mostly more negative than the measured ones.", "threshold_shift_of_all_cells_V": {"mean": -1.138, "standard_error": 0.086, "cells": 128, "mean_from_the_stack_with_no_layer": -0.874}, "r2SCAN": {"vacuum_step_hafnia_less_silica_eV": -0.827, "slab_gap_eV": 3.782, "highest_filled_state_shares": {"Si": 0.02, "O": 0.95, "Hf": 0.0, "Ca": 0.02, "Na": 0.0}, "lowest_empty_state_shares": {"Si": 0.0, "O": 0.39, "Hf": 0.61, "Ca": 0.0, "Na": 0.0}, "threshold_shift_V": -1.148, "largest_force_left_eV_per_angstrom": 0.094, "dopants": {"Ca": {"effective_coordination_number": 4.89, "oxygen_bond_angstrom": 2.375, "share_of_its_oxygens_on_Si": 0.77, "share_of_its_oxygens_on_Hf": 0.32}, "Na": {"effective_coordination_number": 4.8, "oxygen_bond_angstrom": 2.496, "share_of_its_oxygens_on_Si": 0.67, "share_of_its_oxygens_on_Hf": 0.33}}, "Si_O_Si_bridges": 42, "oxygens_on_one_Si": 13, "O_O_bonds": 0}, "structure_from_the_learned_potentials": {"cell_angstrom": [10.5, 10.5, 29.0], "elements": "Si Si O O O Si O Si Si O O Si O O Si O O O O O O Si O O Si Si Si Si O O O Si O O O O Si O Si O O O O O Si O O O Si O O Si O Si O O Si O O O Si O Si O O O O O Si O Si O O O O Hf O Hf O Hf O O Hf O Hf Hf O O Hf O O O Hf O Hf O Hf O O O Hf O Hf O Hf Hf O Hf O O O O O O O O O O O O Hf O O O O Hf Hf O O Hf O O O Hf Hf Hf O Hf O O Hf O O O Ca Ca O O Na O Ca O Ca O Ca Ca O O Na", "tags": "011011000100011110110110101111011001110111111100100100111010000011000100212111112222122221121212211111221112212111212121221212121222212221112211111111111111111", "positions_angstrom": [[5.265, 9.789, 6.476], [7.564, 5.775, 9.57], [0.523, 7.258, 11.844], [4.364, 3.748, 6.88], [8.628, 5.11, 10.628], [2.1, 7.341, 12.334], [2.082, 4.79, 7.531], [4.171, 7.804, 8.489], [0.012, 1.104, 7.202], [2.527, 8.92, 11.949], [4.382, 6.175, 8.208], [0.307, 8.926, 6.211], [2.952, 1.602, 7.686], [1.243, 0.497, 13.692], [9.706, 8.238, 11.576], [7.374, 7.37, 17.951], [7.272, 0.589, 11.75], [5.263, 8.869, 7.853], [8.885, 2.473, 10.448], [9.964, 9.768, 12.017], [6.665, 4.502, 9.001], [6.119, 10.233, 12.588], [1.789, 2.922, 9.431], [0.81, 10.486, 6.314], [10.372, 10.146, 13.578], [8.231, 9.89, 6.448], [0.246, 7.979, 15.574], [6.706, 7.074, 12.219], [2.679, 6.16, 11.356], [0.156, 8.629, 14.107], [0.596, 0.721, 8.701], [0.274, 4.911, 16.077], [9.395, 8.342, 16.349], [3.448, 6.298, 5.84], [4.139, 8.991, 5.55], [7.032, 5.873, 13.357], [3.519, 9.659, 10.881], [6.364, 2.952, 11.204], [2.056, 1.378, 9.019], [4.722, 10.336, 11.685], [9.564, 8.214, 9.957], [4.035, 4.57, 13.191], [6.841, 6.86, 10.497], [5.05, 6.696, 12.078], [9.726, 3.903, 10.504], [0.09, 3.965, 11.835], [1.498, 8.148, 5.42], [10.365, 4.466, 9.007], [7.745, 2.14, 11.619], [6.758, 9.815, 5.789], [2.825, 8.132, 7.631], [5.656, 3.578, 9.892], [8.307, 6.558, 8.3], [2.994, 7.885, 6.023], [3.916, 8.367, 9.955], [2.79, 0.36, 10.044], [4.096, 5.424, 11.836], [8.932, 0.849, 6.839], [2.581, 7.207, 13.838], [9.318, 9.075, 5.522], [3.603, 5.219, 7.1], [0.397, 2.699, 7.092], [4.455, 2.186, 7.487], [5.073, 0.924, 6.65], [4.454, 4.466, 10.51], [8.532, 7.431, 12.281], [5.297, 2.321, 8.886], [10.45, 8.149, 7.629], [1.056, 3.74, 8.201], [6.466, 8.661, 12.666], [9.045, 8.014, 8.459], [8.076, 9.159, 7.881], [2.042, 5.707, 23.52], [0.228, 10.106, 18.018], [9.038, 5.707, 23.517], [9.045, 8.55, 18.34], [5.554, 7.1, 19.608], [3.944, 5.85, 19.505], [7.318, 4.62, 17.918], [7.234, 0.661, 19.363], [9.031, 2.897, 23.576], [2.037, 0.456, 23.526], [0.289, 1.748, 23.154], [0.293, 0.495, 21.571], [8.926, 3.278, 18.161], [9.044, 9.586, 22.057], [9.042, 0.458, 23.528], [0.288, 3.221, 21.768], [3.79, 6.997, 23.152], [0.259, 6.359, 15.321], [3.264, 7.451, 18.609], [5.539, 8.146, 23.58], [7.25, 5.962, 19.446], [5.535, 0.456, 23.513], [2.013, 8.914, 18.119], [7.297, 0.489, 21.57], [2.041, 4.334, 22.049], [9.054, 4.501, 19.885], [1.968, 4.806, 19.706], [5.539, 9.879, 19.9], [5.6, 3.398, 17.716], [7.422, 2.057, 17.468], [9.035, 4.332, 22.051], [7.276, 5.743, 21.57], [0.098, 5.893, 19.483], [3.916, 0.773, 19.37], [5.63, 1.895, 19.379], [5.533, 4.336, 22.053], [2.042, 2.899, 23.577], [8.974, 7.061, 19.823], [2.04, 8.149, 23.578], [3.8, 2.159, 17.67], [5.037, 7.49, 16.396], [8.957, 1.859, 19.594], [7.294, 8.467, 21.768], [0.337, 2.509, 17.962], [5.535, 5.704, 23.531], [8.951, 9.846, 19.928], [3.778, 0.487, 21.565], [1.793, 4.374, 16.272], [5.54, 9.578, 22.049], [5.532, 2.897, 23.577], [2.055, 9.913, 19.918], [3.791, 8.463, 21.76], [10.158, 5.05, 17.616], [3.785, 1.747, 23.146], [2.269, 3.351, 18.07], [3.787, 3.211, 21.752], [5.585, 4.568, 19.891], [7.289, 6.996, 23.154], [0.293, 8.467, 21.758], [0.294, 5.744, 21.565], [7.282, 3.217, 21.758], [0.335, 0.92, 19.465], [0.292, 7.0, 23.148], [2.041, 9.585, 22.051], [3.794, 5.74, 21.569], [5.464, 8.42, 18.022], [9.796, 3.999, 15.202], [0.511, 7.552, 18.51], [7.285, 1.75, 23.149], [9.045, 8.147, 23.58], [3.918, 4.703, 17.88], [3.849, 9.917, 17.834], [9.254, 5.428, 13.128], [3.744, 5.686, 15.336], [5.86, 0.348, 14.049], [5.552, 3.947, 15.846], [1.146, 6.621, 9.513], [9.228, 0.467, 14.331], [6.08, 3.738, 13.683], [1.67, 8.544, 16.138], [7.466, 0.391, 15.651], [7.203, 9.848, 17.792], [2.884, 9.479, 14.335], [10.374, 2.449, 13.678], [2.162, 1.937, 19.619], [8.17, 2.85, 12.996], [6.991, 6.281, 15.923]]}, "structure_after_r2SCAN": {"cell_angstrom": [10.5, 10.5, 29.0], "elements": "Si Si O O O Si O Si Si O O Si O O Si O O O O O O Si O O Si Si Si Si O O O Si O O O O Si O Si O O O O O Si O O O Si O O Si O Si O O Si O O O Si O Si O O O O O Si O Si O O O O Hf O Hf O Hf O O Hf O Hf Hf O O Hf O O O Hf O Hf O Hf O O O Hf O Hf O Hf Hf O Hf O O O O O O O O O O O O Hf O O O O Hf Hf O O Hf O O O Hf Hf Hf O Hf O O Hf O O O Ca Ca O O Na O Ca O Ca O Ca Ca O O Na", "tags": "011011000100011110110110101111011001110111111100100100111010000011000100212111112222122221121212211111221112212111212121221212121222212221112211111111111111111", "positions_angstrom": [[5.265, 9.789, 6.476], [7.549, 5.786, 9.548], [0.485, 7.287, 11.762], [4.364, 3.748, 6.88], [8.614, 5.141, 10.616], [2.047, 7.352, 12.274], [2.082, 4.79, 7.531], [4.171, 7.804, 8.489], [0.012, 1.104, 7.202], [2.558, 8.903, 11.95], [4.382, 6.175, 8.208], [0.307, 8.926, 6.211], [2.952, 1.602, 7.686], [1.422, 0.501, 13.575], [9.71, 8.339, 11.546], [7.046, 7.632, 17.592], [7.29, 0.581, 11.617], [5.263, 8.869, 7.853], [8.875, 2.505, 10.393], [10.084, 9.902, 11.776], [6.665, 4.502, 9.001], [6.119, 10.291, 12.487], [1.79, 2.923, 9.428], [0.81, 10.486, 6.314], [10.515, 10.286, 13.336], [8.231, 9.89, 6.448], [-0.071, 8.188, 15.317], [6.646, 7.137, 12.126], [2.628, 6.178, 11.279], [-0.044, 8.719, 13.814], [0.596, 0.721, 8.701], [-0.027, 5.109, 15.847], [9.066, 8.684, 16.016], [3.448, 6.298, 5.84], [4.139, 8.991, 5.55], [6.983, 5.944, 13.249], [3.509, 9.67, 10.874], [6.352, 2.962, 11.185], [2.056, 1.378, 9.019], [4.719, 10.401, 11.616], [9.558, 8.214, 9.933], [3.973, 4.568, 13.068], [6.805, 6.891, 10.432], [4.991, 6.722, 11.989], [9.711, 3.926, 10.481], [0.085, 4.015, 11.801], [1.498, 8.148, 5.42], [10.365, 4.466, 9.007], [7.749, 2.144, 11.567], [6.758, 9.815, 5.789], [2.825, 8.132, 7.631], [5.645, 3.58, 9.873], [8.307, 6.558, 8.3], [2.994, 7.885, 6.023], [3.92, 8.389, 9.942], [2.766, 0.358, 10.043], [4.046, 5.445, 11.737], [8.932, 0.849, 6.839], [2.443, 7.156, 13.793], [9.318, 9.075, 5.522], [3.603, 5.219, 7.1], [0.397, 2.699, 7.092], [4.455, 2.186, 7.487], [5.073, 0.924, 6.65], [4.429, 4.478, 10.435], [8.474, 7.586, 12.217], [5.297, 2.321, 8.886], [10.45, 8.149, 7.629], [1.056, 3.74, 8.201], [6.358, 8.699, 12.618], [9.045, 8.014, 8.459], [8.076, 9.159, 7.881], [1.7, 6.009, 23.213], [-0.129, 10.389, 17.711], [8.695, 6.008, 23.21], [8.713, 8.822, 18.043], [5.198, 7.373, 19.201], [3.59, 6.126, 19.194], [7.016, 4.878, 17.633], [6.926, 0.964, 19.063], [8.689, 3.199, 23.269], [1.694, 0.758, 23.219], [-0.054, 2.05, 22.847], [-0.05, 0.796, 21.263], [8.62, 3.547, 17.888], [8.702, 9.888, 21.75], [8.7, 0.76, 23.221], [-0.054, 3.523, 21.461], [3.448, 7.298, 22.845], [-0.127, 6.558, 15.117], [2.805, 7.687, 18.376], [5.197, 8.448, 23.272], [6.91, 6.244, 19.119], [5.193, 0.758, 23.206], [1.656, 9.183, 17.84], [6.955, 0.791, 21.263], [1.698, 4.636, 21.742], [8.728, 4.806, 19.593], [1.634, 5.07, 19.425], [5.205, 10.149, 19.568], [5.293, 3.647, 17.504], [7.138, 2.294, 17.244], [8.693, 4.634, 21.743], [6.933, 6.045, 21.263], [-0.236, 6.191, 19.205], [3.568, 1.042, 19.071], [5.296, 2.158, 19.115], [5.19, 4.638, 21.746], [1.7, 3.2, 23.27], [8.614, 7.349, 19.512], [1.698, 8.45, 23.271], [3.461, 2.426, 17.423], [4.643, 8.031, 15.996], [8.64, 2.162, 19.351], [6.952, 8.769, 21.46], [0.015, 2.737, 17.665], [5.193, 6.006, 23.224], [8.619, 10.134, 19.618], [3.435, 0.789, 21.258], [1.487, 4.544, 15.957], [5.198, 9.88, 21.742], [5.19, 3.198, 23.27], [1.7, 10.208, 19.62], [3.448, 8.765, 21.452], [9.913, 5.279, 17.384], [3.442, 2.049, 22.839], [1.929, 3.609, 17.821], [3.444, 3.513, 21.444], [5.256, 4.851, 19.58], [6.947, 7.298, 22.847], [-0.05, 8.769, 21.45], [-0.048, 6.046, 21.258], [6.94, 3.518, 21.451], [-0.002, 1.195, 19.17], [-0.05, 7.302, 22.841], [1.699, 9.886, 21.744], [3.452, 6.042, 21.261], [5.196, 8.777, 17.698], [9.499, 4.145, 15.037], [0.125, 7.84, 18.201], [6.943, 2.052, 22.841], [8.702, 8.448, 23.273], [3.59, 4.971, 17.566], [3.481, 10.185, 17.532], [9.179, 5.535, 12.996], [3.522, 5.626, 15.122], [5.94, 0.459, 13.93], [5.288, 4.137, 15.634], [1.069, 6.636, 9.5], [9.382, 0.651, 14.074], [6.049, 3.771, 13.586], [1.348, 8.721, 15.9], [7.62, 0.506, 15.39], [6.916, 10.119, 17.502], [3.115, 9.311, 14.467], [10.465, 2.588, 13.637], [1.822, 2.222, 19.356], [8.156, 2.861, 12.938], [6.708, 6.702, 15.496]]}, "run_times": ["melt and quench of 2 cells with the learned potential PET-MAD, 64 runs (159 atoms): 2,047 to 5,089 s each on 4 vCPUs (AMD EPYC, Intel Xeon).", "r²SCAN relaxation, 128 runs (159 atoms): 94 to 1,174 s each on 16 vCPUs (AMD EPYC, Intel Xeon).", "HSE06 single point, 4 runs (159 atoms): 416 to 817 s each on 16 vCPUs (AMD EPYC, Intel Xeon)."]}